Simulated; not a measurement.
{"formula": "Y3ZnC", "space_group": "Pm-3m", "property": "optical response and colour of a metal", "method": {"name": "r²SCAN", "program": "dft", "known_error": "In our tests on 21 metals, its reflectance near 633 nm missed the measured one by 4 percentage points in the median, but by 19 to 28 in copper, TiN and AuAl₂, and in an earlier test by 38 in VN."}, "notes": ["The spectrum is that of independent particles, without local fields or spin–orbit coupling. The free electrons' damping isn't calculated, but taken as 0.1 eV. The transitions between bands are smeared by 0.1 eV, and their lifetimes, which would smooth peaks and dips, are left out.", "A reflectance is a flat surface's at normal incidence, and the colour is that of its mirror reflection in daylight. They and ε are means over polarisations. The film is free-standing and has that mean ε, and the sunlight is AM1.5G. The sphere is far smaller than the wavelength, and a value for a range is a mean over photon energy. The dip is the lowest clear local minimum from 390 to 750 nm, and its place is only rough.", "These are the figures of the magnetic order that is given, and can change much with that order. The plasma energy and colour can be far off if the moments are false.", "The lowest plasmon is taken as the first energy at which ε₁ rises through zero with an ε₂ under 2, or under 5 if that zero is sharp. The strongest peak of energy loss can lie far higher. Over 8 eV ε₁ often grazes zero, so the plasmon can be many eV wide, and another zero could have counted. Its energy hasn't been tested against measurement.", "The remaining notes are on the crystal's structure and ground state.", "r²SCAN can give a metal moments that are too large, or that the real one lacks, and can choose the wrong order."], "structure": {"cell": {"a": 4.884}, "sites": [["Y", "3c", 0, 0.5, 0.5], ["Zn", "1a", 0, 0, 0], ["C", "1b", 0.5, 0.5, 0.5]], "relaxed_in": "r²SCAN", "starting_structure": "a calculated one from the Alexandria database"}, "values": {"unscreened_plasma_energy_of_free_electrons_eV": 2.01, "lowest_plasmon_eV": 10.36, "interband_onset_eV": null, "reflectance_percent": {"450 nm": 54, "550 nm": 44, "633 nm": 39, "650 nm": 38}, "permittivity_at_633_nm": {"ε1": 11, "ε2": 11}, "dip_in_reflectance": {"wavelength_nm": 700, "reflectance_percent": 36}, "interband_ε2": {"0.5 eV": 35, "0.75 eV": 18, "1 eV": 14, "1.25 eV": 12, "1.5 eV": 12, "2 eV": 12, "3 eV": 12, "5 eV": 5.7}, "colour_CIELAB": {"L*": 73, "a*": -1, "b*": -9, "C*": 9}, "sunlight_absorbed_by_an_opaque_piece_percent": 56, "daylight_through_a_10_nm_film_percent": 27, "absorption_of_a_small_sphere_in_water_um2_per_um3": {"400 to 700 nm": 13, "700 to 1350 nm": 6.9}, "mean_interband_ε2_from_800_to_2500_nm": 16}, "ground_state": {"method": "r²SCAN", "program": "dft", "energy_above_hull_meV_per_atom": 59, "magnetic_order": "ferromagnetic"}, "notes_on_the_results": {"notes": ["The mean ε₁ first rises through zero at 0.75 eV, but with an ε₂ of 18 that is too damped to count as a plasmon. The lowest zero that is sharp, or has little loss, is the plasmon at 10.36 eV.", "Up to 8 eV, the mean ε₂ of the transitions between bands has local peaks of 21 at 2.5 eV and 5.1 at 6.3 eV. It is already over 1 at 0.3 eV, the lowest energy that is looked at, so no onset is given. A clear window, in which it stays under 1 just above the plasmon, is looked for only where the plasmon lies under 5 eV.", "Between 0.5 and 5 eV, a small sphere of it in water absorbs with its most prominent peak at 1.66 eV, where its cross-section for each volume is 8.1 μm² per μm³ and ε is 7.4 + 11i. By 5 eV that cross-section has risen further, to 77. The sphere's plasmon needs ε₁ near −3.5 and a small ε₂."]}, "run_times": {"this_property": ["r²SCAN single point with independent-particle optics (5 atoms, 686 k-points, 76 bands, k·p interpolation between the k-points, spin-polarised): 22 s on 4 vCPUs (AMD EPYC)."]}}